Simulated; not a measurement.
{"formula": "Ba2FeInO5", "space_group": "Cmc2_1", "property": "orbital make-up of the electronic states", "method": {"name": "r²SCAN+U (U = 2.5 eV on Fe), with Löwdin's projections of the states", "program": "our DFT code", "known_error": "In our tests on eleven compounds of Cr to Ni, VASP's U, which acts on other orbitals than our DFT code's, gave the d states 1 to 9 points more of the valence edge, in one made the lowest empty state another band's, and moved the d states' centre up by up to 0.4 eV and the anion's p down by up to 0.6 in the five where those were compared, while another choice of orbitals often changes a share by 10 to 60% of itself."}, "notes": ["Our DFT code projects the states on free atoms' orbitals, made orthogonal by Löwdin's method, and our own script averages over energy, so counts and shares are approximate.", "A shell's centre is the mean energy of the middle 80% of its filled states, over all its element's atoms, and its marks are the means around their 10% and 90% points. Its count includes its share of the bonds, so a formally empty shell has one too.", "What a shell has below the lowest energy that is counted, as in the 2s bands of N, O and F, is left out, so its count can be short.", "Energies are from the valence-band top, and states are counted down to −12 eV, or −17 for Ba 5p and In 5s. A shell may have gaps between its marks, so its centre is a mean and needn't be a level. Weight in a distant band can pull a mark far out, and the centre too.", "The U lowers the filled states of the shell that it acts on and raises the empty ones, so these figures depend on its size.", "The shares of the highest filled and the lowest empty state are means over any states that are degenerate with them. Those within 0.3 eV can differ, since a flatter band nearby can outweigh that state.", "The rest of the states lies in shells that aren't named, such as most elements' outer s, or in no orbital, as between the atoms. At the lowest empty state it is so large that the named shells are a poor description. Most metals' empty p shells aren't projected on, so their neighbours' counts and shares take in part of that weight.", "The empty d shell of Ba is projected on for the shares, and not for the counts.", "The d shell of Ba is wide enough to take in part of the neighbours' states, so its weight in the filled states can be too high.", "These states are calculated without spin–orbit coupling, which would split Ba 5p and In 5p.", "The remaining notes are on the crystal's structure and ground state.", "In our tests on oxides, the gap in r²SCAN with a U missed measured ones by 0.5 eV on average, and was about as often too wide as too narrow.", "r²SCAN+U can choose the wrong magnetic order, or give one to a crystal that really has none."], "structure": {"cell": {"a": 3.465, "b": 15.149, "c": 10.933}, "sites": [["Ba", "4a", 0, 0.1122, 0], ["Ba", "4a", 0, 0.1321, 0.3658], ["Fe", "4a", 0, 0.4435, 0.2332], ["In", "4a", 0, 0.212, 0.6562], ["O", "4a", 0, 0.0532, 0.6568], ["O", "4a", 0, 0.2914, 0.0313], ["O", "4a", 0, 0.3209, 0.2872], ["O", "4a", 0, 0.349, 0.678], ["O", "4a", 0, 0.4981, 0.3827]], "relaxed_in": "r²SCAN+U (U = 2.5 eV on Fe)", "starting_structure": "a calculated one from the Alexandria database"}, "values": {"filled_shells": {"Ba 5p": {"electrons_per_atom": 5.9, "centre_eV": -10.41, "lower_mark_eV": -11.1, "upper_mark_eV": -9.2}, "Fe 3d": {"electrons_per_atom": 5.8, "centre_eV": -4.96, "lower_mark_eV": -6.1, "upper_mark_eV": -1.2}, "In 5s": {"electrons_per_atom": 0.7, "centre_eV": -4.38, "lower_mark_eV": -9.7, "upper_mark_eV": -3.4}, "In 5p": {"electrons_per_atom": 0.8, "centre_eV": -2.51, "lower_mark_eV": -5.4, "upper_mark_eV": -1.1}, "O 2p": {"electrons_per_atom": 5.2, "centre_eV": -1.56, "lower_mark_eV": -4.1, "upper_mark_eV": -0.3}}, "shares_within_0.3_eV_of_the_valence_band_top_percent": {"O 2p": 86, "Fe 3d": 6, "Ba 5d": 2, "the rest": 5}, "shares_within_0.3_eV_of_the_conduction_band_bottom_percent": {"Fe 3d": 81, "O 2p": 10, "Ba 5d": 3, "In 5s": 2, "the rest": 4}, "shares_of_the_highest_filled_state_percent": {"O 2p": 86, "Fe 3d": 7, "Ba 5d": 2, "the rest": 5}, "shares_of_the_lowest_empty_state_percent": {"Fe 3d": 22, "In 5s": 17, "O 2p": 10, "Ba 5d": 7, "the rest": 43}}, "ground_state": {"method": "r²SCAN+U", "program": "our DFT code", "energy_above_hull_meV_per_atom": 89, "magnetic_order": "antiferromagnetic"}, "notes_on_the_results": {"notes": ["The highest energy at which Ba 5p holds most of the states is −9.51 eV, and the next band begins 3.30 eV above that.", "The remaining notes are on the crystal's structure and ground state.", "The crystal lies 89 meV per atom above another structure of this formula, one built by analogy with a form of Ba₂InGaO₅, in space group Ima2."]}, "run_times": {"this_property": ["Our DFT code, r²SCAN+U single point with density of states, 2 runs (36 atoms, 48 k-points, 320-point k-mesh for the density of states, spin-polarised): 6.6 to 7.9 min each on 16 vCPUs (AMD EPYC).", "Of these, the runs added for the analysis of the shells (methods run: r²SCAN+U) used 1.8 vCPU-hours.", "Of these, the runs added for the analysis of the band edges (methods run: r²SCAN+U) used 2.1 vCPU-hours.", "A calculation may also rest on runs that weren't added for it."]}}